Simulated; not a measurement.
{"formula": "Hf6Ni2S", "space_group": "C2/m", "property": "optical response and colour of a metal", "method": {"name": "r²SCAN", "program": "dft", "known_error": "In our tests on 21 metals, its reflectance near 633 nm missed the measured one by 4 percentage points in the median, but by 19 to 28 in copper, TiN and AuAl₂, and in an earlier test by 38 in VN."}, "notes": ["The spectrum is that of independent particles, without local fields or spin–orbit coupling. The free electrons' damping isn't calculated, but taken as 0.1 eV. The transitions between bands are smeared by 0.1 eV, and their lifetimes, which would smooth peaks and dips, are left out.", "A reflectance is a flat surface's at normal incidence, and the colour is that of its mirror reflection in daylight. They and ε are means over polarisations. The film is free-standing and has that mean ε, and the sunlight is AM1.5G. The sphere is far smaller than the wavelength, and a value for a range is a mean over photon energy.", "The lowest plasmon is taken as the first energy at which ε₁ rises through zero with an ε₂ under 2, or under 5 if that zero is sharp. The strongest peak of energy loss can lie far higher. Over 8 eV ε₁ often grazes zero, so the plasmon can be many eV wide, and another zero could have counted. Its energy hasn't been tested against measurement."], "structure": {"cell": {"a": 11.166, "b": 3.367, "c": 8.957, "beta": 91.87}, "sites": [["Hf", "4i", 0.0727, 0, 0.2695], ["Hf", "4i", 0.3493, 0, 0.0779], ["Hf", "4i", 0.3611, 0, 0.4409], ["Ni", "4i", 0.245, 0, 0.7458], ["S", "2a", 0, 0, 0]], "relaxed_in": "r²SCAN", "starting_structure": "a calculated one from the Alexandria database"}, "values": {"unscreened_plasma_energy_of_free_electrons_eV": 2.89, "least_unscreened_plasma_energy_over_polarisations_eV": 2.1, "polarisation_of_plasmon_and_onset": "in the direction in which the crystal conducts best", "lowest_plasmon_eV": 18.74, "interband_onset_eV": null, "reflectance_percent": {"450 nm": 47, "550 nm": 51, "633 nm": 50, "650 nm": 50}, "permittivity_at_633_nm": {"ε1": 2.0, "ε2": 18}, "interband_ε2": {"0.5 eV": 67, "0.75 eV": 45, "1 eV": 36, "1.25 eV": 27, "1.5 eV": 22, "2 eV": 18, "3 eV": 13, "5 eV": 9.0}, "colour_CIELAB": {"L*": 76, "a*": -1, "b*": 3, "C*": 3}, "sunlight_absorbed_by_an_opaque_piece_percent": 45, "daylight_through_a_10_nm_film_percent": 25, "width_of_hyperbolic_range_eV": 0.0, "absorption_of_a_small_sphere_in_water_um2_per_um3": {"400 to 700 nm": 15, "700 to 1350 nm": 5.7}, "mean_interband_ε2_from_800_to_2500_nm": 37}, "ground_state": {"method": "r²SCAN", "program": "dft", "energy_above_hull_meV_per_atom": 51, "magnetic_order": "none"}, "notes_on_the_results": {"notes": ["The free electrons' plasma energy is 2.89 eV (3.8 along b, 2.6 nearly perpendicular to the bc plane and 2.1 at 3° from c). The plasmon is given for light polarised in the direction in which the crystal conducts best. That polarisation's ε₁ first rises through zero at 1.37 eV, but with an ε₂ of 23 that is too damped to count as a plasmon. The lowest zero that is sharp, or has little loss, is the plasmon at 18.74 eV.", "For light polarised in the direction in which the crystal conducts best, the ε₂ of the transitions between bands is already over 1 at 0.3 eV, the lowest energy that is looked at, so no onset is given. A clear window, in which it stays under 1 just above the plasmon, is looked for only where the plasmon lies under 5 eV.", "At 633 nm, depending on the polarisation, the reflectance runs from 46 to 54%, a contrast of 8 points.", "The absorption of a small sphere of it in water has no strong, clear peak between 0.5 and 5 eV, but rises to 50 μm² per μm³ by 5 eV. The sphere's plasmon needs ε₁ near −3.5 and a small ε₂.", "From 2.24 eV to 5.56 eV, ε₁ is negative for one polarisation and positive for another, and that is the widest of several such stretches. But to count as hyperbolic it has to be larger in size than ε₂ in both, and no such range is 0.05 eV wide. Within that stretch it comes nearest at 4.08 eV, where ε is −1.4 + 11i along b and 1.5 + 11i at 35° from c."]}, "run_times": {"this_property": ["r²SCAN single point with independent-particle optics (9 atoms, 400 k-points, 191 bands, k·p interpolation between the k-points): 9.5 min on 4 vCPUs (Intel Xeon)."]}}